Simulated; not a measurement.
{"material": "amorphous Zr₆₁Si₂₀Ta₁₉ oxide", "family": "optical oxide films and glasses", "design": {"base": "Zr", "second": "Si", "second_percent": 20, "third": "Ta", "third_percent": 19, "fourth": null, "fourth_percent": 0}, "nominal_atomic_percent": {"O": 67.69, "Si": 6.46, "Ta": 6.14, "Zr": 19.71}, "method": "One cell of this glass, which learned potentials quenched from the melt and DFT then relaxed. One cell's values scatter about the glass's. Springs kept the hot anions from pairing. So fast a quench leaves more disorder than a real glass has, and the composition may really crystallise or unmix. VASP then calculated the cells in r²SCAN+rVV10 at one k-point, without spin. A cell counts as relaxed if no force is over 0.15 eV/Å. A learned potential proposes how the ions follow a strain or a field, and directions in which it slides are pinned. That can leave one cell's modulus a fifth too high. The moduli are Voigt's averages, an upper bound. Neighbours are counted within 1.32 times the cation's usual distance to its three nearest anions, and their means are over the cations. The mean bond length averages each kind of bond's median. The formation energy is from the elements' crystals and molecules, whose runs had their own cutoff and k-meshes, with no correction. The electrons' responses are plain r²SCAN's. The spectrum is of independent electrons on a finer mesh, with the empty bands raised by HSE06's shift. Tauc's line is fitted where α is 30,000 to 200,000 per cm, and no gap is given where it ends well below the cells' lowest transitions. The index is at 633 nm, from ε∞ in a finite field, with that spectrum's dispersion.", "check_against_measurements": {"summary": "Against measurements on dense films and bulk glasses of oxides and oxynitrides, this method's mean error, and its root-mean-square error in a change, were: density 1% low and 5% (45 cases); Young's modulus 18% low and 21% (29 cases); index 1% high and 3% (34 cases); dielectric constant κ 3% low and 37% (76 cases); Tauc gap 13% low and 23% (31 cases, and 1 with no value). Over amorphous materials of all sorts, they were 1% high and 2% for 50 bond lengths, and 1% high and 13% for 53 coordination numbers. No formation energy or thermal conductivity was compared.", "properties": {"density": {"bar": "met", "least_change_taken_as_resolved": "12%"}, "Young's modulus": {"bar": "missed, with an error in a change of 21% (23% among films), against a bar of 11% and 64% for predicting no change", "least_change_taken_as_resolved": "26%"}, "refractive index": {"bar": "missed, with an error in a change of 4.1% among films, against a bar of 3.5% and 19% for predicting no change", "least_change_taken_as_resolved": "7%"}, "dielectric constant κ": {"bar": "missed, with an error in a change of 37% (45% among films), against a bar of 15% and 90% for predicting no change", "least_change_taken_as_resolved": "57%"}, "Tauc gap": {"bar": "missed, with an error in a change of 23%, against a bar of 9% and 39% for predicting no change", "least_change_taken_as_resolved": "26%"}, "mean bond length": {"bar": "missed, with an error in a change of 2.7% among films, against a bar of 2% and 22% for predicting no change", "least_change_taken_as_resolved": "4%"}, "mean coordination number": {"bar": "missed, with an error in a change of 13% (15% among films), against a bar of 10% and 69% for predicting no change", "least_change_taken_as_resolved": "17%"}}}, "known_limit": "In the comparison with measurements, five of nine films with much La or Zr had a calculated κ of 1.6 to 1.8 times the measured one, though two of LaLuO₃ had a third too little. So a rise in κ that comes from adding either may not be real.", "atoms_in_the_cell": {"O": 67, "Si": 6, "Ta": 6, "Zr": 20}, "density_g_per_cm3": 5.349, "youngs_modulus_gpa": 107.753, "mean_coordination": 6.031, "mean_bond_length_angstrom": 2.05, "formation_energy_ev_per_atom": -3.389, "static_dielectric_constant": 15.706, "refractive_index": 2.028, "tauc_gap_ev": 5.136, "bulk_modulus_gpa": 104.007, "shear_modulus_gpa": 40.59, "electronic_dielectric_constant": 3.981, "hse06_gap_between_levels_at_gamma_ev": 5.161, "failures": [], "structure_from_the_learned_potential": {"cubic_cell_side_angstrom": 10.902, "positions_angstrom": {"O": [[3.362, 6.629, 9.954], [7.779, 5.226, 7.591], [7.315, 2.677, 8.222], [3.783, 6.443, 6.76], [5.426, 2.819, 2.35], [8.576, 9.898, 4.594], [0.175, 0.208, 4.708], [0.203, 1.741, 7.606], [7.454, 3.763, 4.359], [8.713, 8.675, 2.24], [4.456, 1.49, 0.089], [7.213, 8.03, 5.815], [3.329, 4.263, 8.265], [8.349, 6.21, 3.161], [3.625, 4.108, 5.021], [8.142, 1.389, 1.593], [10.831, 8.154, 3.618], [5.802, 4.747, 8.96], [9.865, 2.374, 3.951], [5.745, 7.217, 8.168], [6.743, 2.608, 0.009], [8.168, 8.632, 8.368], [5.659, 3.814, 6.492], [9.587, 3.456, 6.357], [0.562, 4.231, 4.803], [2.089, 2.252, 9.788], [6.475, 0.03, 0.032], [8.832, 1.372, 9.907], [7.269, 5.852, 0.097], [1.581, 9.244, 1.75], [6.842, 10.836, 8.325], [5.394, 5.528, 3.244], [4.365, 1.428, 8.078], [2.462, 0.979, 6.233], [9.571, 6.635, 8.672], [6.28, 7.827, 2.417], [4.915, 1.729, 4.927], [1.855, 3.351, 6.631], [9.869, 8.628, 6.327], [5.79, 10.142, 5.389], [9.445, 10.653, 8.156], [2.171, 1.026, 1.234], [9.466, 6.029, 5.562], [8.549, 1.062, 6.284], [6.929, 0.823, 3.507], [2.818, 10.695, 9.815], [10.543, 4.785, 2.615], [2.281, 5.606, 3.449], [3.785, 7.322, 1.927], [7.439, 8.293, 10.735], [10.45, 10.767, 2.164], [1.726, 7.38, 5.248], [1.135, 9.592, 7.415], [2.313, 9.643, 4.101], [1.102, 7.906, 9.5], [4.375, 7.686, 4.343], [9.66, 6.795, 0.778], [4.07, 9.28, 7.282], [1.734, 2.21, 3.67], [1.13, 5.289, 9.921], [1.387, 3.85, 1.15], [10.084, 3.788, 8.746], [1.256, 6.843, 1.02], [9.263, 3.576, 0.504], [0.775, 5.524, 7.265], [9.966, 9.403, 10.409], [4.792, 0.129, 2.786]], "Si": [[5.53, 0.361, 4.268], [4.985, 7.045, 2.949], [1.779, 6.75, 10.369], [6.653, 4.069, 7.715], [8.33, 2.327, 0.255], [2.865, 1.142, 10.713]], "Ta": [[1.405, 4.003, 2.98], [9.239, 1.779, 7.885], [6.004, 1.226, 1.641], [9.815, 5.223, 7.326], [4.28, 5.872, 8.501], [7.758, 7.092, 1.444]], "Zr": [[5.905, 1.388, 9.377], [9.075, 0.608, 3.461], [9.252, 4.419, 4.25], [0.793, 9.199, 5.451], [2.236, 7.766, 3.076], [2.181, 5.457, 5.664], [5.528, 3.782, 4.126], [1.486, 0.146, 2.829], [2.871, 10.656, 7.837], [8.053, 10.075, 9.899], [10.63, 4.995, 0.575], [5.194, 8.153, 6.141], [3.769, 2.577, 6.466], [0.511, 2.152, 5.499], [10.577, 8.665, 1.345], [1.303, 3.583, 8.617], [7.466, 6.803, 9.19], [10.455, 8.67, 8.488], [8.884, 7.84, 4.366], [8.016, 9.938, 6.616]]}}, "structure_relaxed_by_dft": {"cubic_cell_side_angstrom": 10.882, "positions_angstrom": {"O": [[3.369, 6.613, 9.955], [7.762, 5.228, 7.568], [7.309, 2.671, 8.176], [3.792, 6.419, 6.744], [5.405, 2.814, 2.336], [8.558, 9.868, 4.584], [0.156, 0.206, 4.688], [0.209, 1.739, 7.6], [7.453, 3.722, 4.33], [8.697, 8.651, 2.242], [4.449, 1.479, 0.094], [7.193, 7.995, 5.799], [3.31, 4.254, 8.226], [8.342, 6.174, 3.152], [3.592, 4.076, 4.967], [8.11, 1.404, 1.602], [10.82, 8.148, 3.613], [5.776, 4.689, 8.946], [9.859, 2.377, 3.925], [5.739, 7.18, 8.156], [6.72, 2.613, 10.878], [8.152, 8.623, 8.352], [5.638, 3.839, 6.454], [9.581, 3.454, 6.341], [0.574, 4.226, 4.784], [2.099, 2.237, 9.749], [6.465, 0.035, 0.026], [8.805, 1.374, 9.892], [7.272, 5.828, 0.092], [1.59, 9.247, 1.741], [6.834, 10.833, 8.292], [5.401, 5.528, 3.231], [4.345, 1.43, 8.067], [2.451, 0.969, 6.219], [9.562, 6.627, 8.665], [6.29, 7.841, 2.451], [4.922, 1.722, 4.927], [1.841, 3.345, 6.61], [9.843, 8.606, 6.317], [5.781, 10.107, 5.393], [9.429, 10.642, 8.145], [2.146, 1.071, 1.236], [9.455, 6.018, 5.55], [8.553, 1.057, 6.244], [6.903, 0.774, 3.487], [2.806, 10.654, 9.828], [10.559, 4.764, 2.609], [2.288, 5.633, 3.458], [3.794, 7.333, 1.91], [7.42, 8.274, 10.722], [10.418, 10.747, 2.154], [1.728, 7.381, 5.263], [1.114, 9.59, 7.402], [2.315, 9.642, 4.104], [1.107, 7.89, 9.482], [4.346, 7.668, 4.336], [9.646, 6.789, 0.779], [4.041, 9.257, 7.278], [1.742, 2.192, 3.683], [1.127, 5.277, 9.91], [1.426, 3.857, 1.157], [10.052, 3.783, 8.732], [1.26, 6.836, 1.031], [9.244, 3.579, 0.499], [0.778, 5.51, 7.261], [9.942, 9.389, 10.395], [4.744, 0.125, 2.789]], "Si": [[5.503, 0.34, 4.264], [4.984, 7.048, 2.946], [1.784, 6.739, 10.36], [6.638, 4.067, 7.682], [8.304, 2.335, 0.259], [2.855, 1.139, 10.703]], "Ta": [[1.462, 3.994, 2.988], [9.222, 1.771, 7.869], [5.973, 1.21, 1.637], [9.795, 5.214, 7.315], [4.279, 5.848, 8.499], [7.746, 7.075, 1.453]], "Zr": [[5.894, 1.397, 9.352], [9.051, 0.607, 3.464], [9.249, 4.41, 4.224], [0.784, 9.187, 5.432], [2.246, 7.765, 3.072], [2.186, 5.464, 5.663], [5.525, 3.773, 4.109], [1.484, 0.155, 2.823], [2.846, 10.642, 7.846], [8.036, 10.055, 9.881], [10.615, 4.992, 0.588], [5.168, 8.12, 6.144], [3.745, 2.563, 6.445], [0.5, 2.146, 5.486], [10.565, 8.664, 1.35], [1.294, 3.572, 8.593], [7.474, 6.796, 9.182], [10.439, 8.662, 8.469], [8.852, 7.814, 4.378], [7.992, 9.922, 6.597]]}}, "run_times": ["melt and quench on the learned potential PET-MAD-S 1.6 (with VASP's single points, to correct its pressure), 6 runs (96 to 102 atoms): 4,011 to 5,627 s each on 4 vCPUs (AMD EPYC, Intel Xeon).", "r²SCAN+rVV10 relaxation in VASP, 6 runs (96 to 102 atoms): 279 to 871 s each on 16 vCPUs (AMD EPYC, Intel Xeon).", "r²SCAN response to a field in VASP, 4 runs (99 to 102 atoms): 972 to 2,328 s each on 16 vCPUs (AMD EPYC, Intel Xeon).", "r²SCAN+rVV10 force constants in VASP, 4 runs (99 to 102 atoms): 443 to 729 s each on 16 vCPUs (AMD EPYC, Intel Xeon).", "r²SCAN+rVV10 elastic constants in VASP, 6 runs (96 to 102 atoms): 641 to 1,389 s each on 16 vCPUs (AMD EPYC, Intel Xeon).", "HSE06 levels in VASP, 4 runs (99 to 102 atoms): 167 to 267 s each on 16 vCPUs (AMD EPYC, Intel Xeon).", "r²SCAN optical spectrum in VASP, 4 runs (99 to 102 atoms): 352 to 960 s each on 16 vCPUs (AMD EPYC, Intel Xeon).", "r²SCAN response to a field in VASP (again, by damped steps, as the Born charges had missed their sum rule) (99 atoms): 1,782 s on 16 vCPUs (Intel Xeon)."]}